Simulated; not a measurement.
{"formula": "Mg4Rh2SnSi", "space_group": "P-6m2", "property": "Mössbauer parameters", "of": {"nucleus": "119Sn"}, "method": {"name": "r²SCAN", "program": "dft", "known_error": "In our tests its isomer shifts missed 27 measured ones by 0.12 mm/s on average, and its splittings were typically a quarter off, and too large for tin(II)."}, "notes": ["The parameters are for atoms at rest. Velocities are for the γ ray of 23.87 keV. The splitting has the sign of eQVzz, for the excited level's tabulated quadrupole moment Q of −132 mb (Stone, IAEA, INDC(NDS)-0833, 2021).", "The isomer shift is against CaSnO₃ or SnO₂, from the density at the nucleus by a straight line that is fitted to the measured shifts of 27 sites. How well it ranks similar crystals hasn't been tested.", "Spin–orbit coupling is left out, which can move the gradients at and beside Sn. In our tests it moved some heavy elements' by next to nothing, and Bi's in Bi₂Se₃ by over half."], "values": {"sites": {"Sn": {"isomer_shift_mm_per_s": 1.71, "quadrupole_splitting_mm_per_s": -2.39, "Vzz_1e21_V_per_m2": 28.8, "asymmetry": 0, "Vzz_axis": "along c"}}}, "structure": {"cell": {"a": 4.362, "c": 8.75}, "sites": [["Mg", "2g", 0, 0, 0.3378], ["Mg", "2h", "1/3", "2/3", 0.1773], ["Rh", "1a", 0, 0, 0], ["Rh", "1d", "1/3", "2/3", 0.5], ["Sn", "1e", "2/3", "1/3", 0], ["Si", "1f", "2/3", "1/3", 0.5]], "relaxed_in": "r²SCAN", "starting_structure": "a calculated one from the Open Quantum Materials Database"}, "ground_state": {"method": "r²SCAN", "program": "dft", "energy_above_hull_meV_per_atom": 59, "magnetic_order": "none"}, "notes_on_the_results": {"notes": ["By Löwdin's projections, Sn's valence shell holds 1.54 s and 3.51 p electrons, of which the p orbital along the axis of Vzz holds 1.10 electrons, and the two across it 1.21 each on average. These counts move charge from anions to cations, so they compare only between sites with like neighbours, and to about 0.03 electron. In our tests an imbalance of under 0.2 electron followed the gradient poorly. In a few test crystals an s electron was worth about +3.6 mm/s of shift, and a p electron −0.4."]}, "run_times": {"this_property": ["r²SCAN single point with electric field gradients (8 atoms, 3,610 k-points): 15 s on 16 vCPUs (AMD EPYC).", "r²SCAN single point with electric field gradients (8 atoms, 1,800 k-points): 22 s on 4 vCPUs (AMD EPYC).", "r²SCAN single point (8 atoms, 864 k-points): 14 s on 4 vCPUs (AMD EPYC).", "Together these used 6.4 vCPU-minutes."]}}